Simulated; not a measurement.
{"formula": "LaAu2(SO4)4", "space_group": "C2/m", "property": "infrared spectrum", "method": {"name": "r²SCAN, from the harmonic vibrations at Γ and the Born charges, with those charges from Berry phases, and with the electronic permittivity in HSE06", "program": "dft", "known_error": "In our tests of r²SCAN on 200 measured infrared and Raman lines of 41 crystals, half of the frequencies were within 1.6% and nine in ten within 7%, soft ones worst, but no intensity was compared with a measurement; none of those tests was on a magnet."}, "notes": ["In our tests HSE06's electronic permittivity was 5% below the measured one in MnO, and 7 to 25% below PBEsol+U's in four oxides.", "By symmetry, the optical modes are 15Ag + 15Bg, seen in Raman spectra alone; and 17Au + 19Bu, seen in infrared spectra alone.", "Only a few kinds of bond are examined in naming a mode's motion, so it may also stretch others.", "The lines are at their harmonic, transverse frequencies. Stability away from Γ wasn't calculated. Intensities are areas, averaged over directions and for a mole of the formula as it's written. A relative one has the largest as 100, and is null where symmetry forbids the line. Brackets give the direction of the field that is absorbed. Only the main shares of the kinetic energy are given.", "The values leave out spin–orbit coupling.", "The remaining notes are on the crystal's structure and ground state.", "r²SCAN can choose the wrong magnetic order, or give one to a crystal that really has none."], "caution": "The crystal's structure or ground state is in some doubt; see the notes after the results.", "structure": {"cell": {"a": 9.143, "b": 9.056, "c": 8.73, "beta": 108.98}, "sites": [["La", "2a", 0, 0, 0], ["Au", "2c", 0, 0, 0.5], ["Au", "2d", 0, 0.5, 0.5], ["S", "8j", 0.1683, 0.2519, 0.736], ["O", "8j", 0.0246, 0.3502, 0.675], ["O", "8j", 0.1397, 0.1632, 0.8626], ["O", "8j", 0.1795, 0.1589, 0.6001], ["O", "8j", 0.1934, 0.1572, 0.207]], "relaxed_in": "r²SCAN", "starting_structure": "a guess, made by putting other elements into another crystal's structure, and relaxing or resizing it with learned potentials"}, "values": {"infrared_active_lines": 36, "strongest_line_cm-1": 1120, "its_intensity_km_per_mol": 4347, "total_intensity_km_per_mol": 18310, "highest_polar_longitudinal_frequency_cm-1": 1277, "lines": [{"frequency_cm-1": 73, "symmetry": "Bu (⊥ b)", "relative_intensity": 0, "raman_active": false, "kinetic_energy": "Au 79%"}, {"frequency_cm-1": 78, "symmetry": "Bu (⊥ b)", "relative_intensity": 0, "raman_active": false, "kinetic_energy": "Au 56%, O 28%"}, {"frequency_cm-1": 87, "symmetry": "Au (∥ b)", "relative_intensity": 0, "raman_active": false, "kinetic_energy": "Au 51%, O 29%, La 15%"}, {"frequency_cm-1": 91, "symmetry": "Bg", "relative_intensity": null, "raman_active": true, "kinetic_energy": "O 73%, S 27%", "motion": "shifts SO₄ groups"}, {"frequency_cm-1": 93, "symmetry": "Bu (⊥ b)", "relative_intensity": 0, "raman_active": false, "kinetic_energy": "Au 59%, La 23%"}, {"frequency_cm-1": 95, "symmetry": "Au (∥ b)", "relative_intensity": 0, "raman_active": false, "kinetic_energy": "O 48%, La 22%, S 21%", "motion": "shifts SO₄ groups"}, {"frequency_cm-1": 96, "symmetry": "Ag", "relative_intensity": null, "raman_active": true, "kinetic_energy": "O 70%, S 30%", "motion": "shifts SO₄ groups"}, {"frequency_cm-1": 102, "symmetry": "Au (∥ b)", "relative_intensity": 0, "raman_active": false, "kinetic_energy": "O 43%, Au 33%, La 21%"}, {"frequency_cm-1": 108, "symmetry": "Bg", "relative_intensity": null, "raman_active": true, "kinetic_energy": "O 93%", "motion": "turns SO₄ groups"}, {"frequency_cm-1": 125, "symmetry": "Bu (⊥ b)", "relative_intensity": 4, "raman_active": false, "kinetic_energy": "La 64%, Au 25%"}, {"frequency_cm-1": 128, "symmetry": "Bg", "relative_intensity": null, "raman_active": true, "kinetic_energy": "O 87%", "motion": "turns SO₄ groups"}, {"frequency_cm-1": 144, "symmetry": "Au (∥ b)", "relative_intensity": 5, "raman_active": false, "kinetic_energy": "O 77%, La 16%", "motion": "turns SO₄ groups"}, {"frequency_cm-1": 152, "symmetry": "Bu (⊥ b)", "relative_intensity": 10, "raman_active": false, "kinetic_energy": "La 43%, O 39%"}, {"frequency_cm-1": 158, "symmetry": "Ag", "relative_intensity": null, "raman_active": true, "kinetic_energy": "O 89%", "motion": "turns SO₄ groups"}, {"frequency_cm-1": 165, "symmetry": "Bg", "relative_intensity": null, "raman_active": true, "kinetic_energy": "O 81%, S 19%", "motion": "shifts SO₄ groups"}, {"frequency_cm-1": 171, "symmetry": "Au (∥ b)", "relative_intensity": 0, "raman_active": false, "kinetic_energy": "O 73%, S 18%", "motion": "shifts SO₄ groups"}, {"frequency_cm-1": 176, "symmetry": "Ag", "relative_intensity": null, "raman_active": true, "kinetic_energy": "O 87%"}, {"frequency_cm-1": 176, "symmetry": "Bu (⊥ b)", "relative_intensity": 3, "raman_active": false, "kinetic_energy": "O 61%, Au 16%, La 15%"}, {"frequency_cm-1": 187, "symmetry": "Au (∥ b)", "relative_intensity": 3, "raman_active": false, "kinetic_energy": "O 72%, Au 19%"}, {"frequency_cm-1": 188, "symmetry": "Bg", "relative_intensity": null, "raman_active": true, "kinetic_energy": "O 87%"}, {"frequency_cm-1": 197, "symmetry": "Bu (⊥ b)", "relative_intensity": 3, "raman_active": false, "kinetic_energy": "O 63%, Au 22%"}, {"frequency_cm-1": 200, "symmetry": "Ag", "relative_intensity": null, "raman_active": true, "kinetic_energy": "O 84%, S 16%"}, {"frequency_cm-1": 230, "symmetry": "Bu (⊥ b)", "relative_intensity": 0, "raman_active": false, "kinetic_energy": "O 87%", "motion": "turns SO₄ groups"}, {"frequency_cm-1": 266, "symmetry": "Au (∥ b)", "relative_intensity": 1, "raman_active": false, "kinetic_energy": "O 73%, Au 19%"}, {"frequency_cm-1": 276, "symmetry": "Bg", "relative_intensity": null, "raman_active": true, "kinetic_energy": "O 84%, S 16%"}, {"frequency_cm-1": 286, "symmetry": "Bu (⊥ b)", "relative_intensity": 7, "raman_active": false, "kinetic_energy": "O 77%, Au 16%"}, {"frequency_cm-1": 290, "symmetry": "Ag", "relative_intensity": null, "raman_active": true, "kinetic_energy": "O 90%", "motion": "turns SO₄ groups"}, {"frequency_cm-1": 305, "symmetry": "Au (∥ b)", "relative_intensity": 17, "raman_active": false, "kinetic_energy": "O 69%, Au 16%"}, {"frequency_cm-1": 313, "symmetry": "Ag", "relative_intensity": null, "raman_active": true, "kinetic_energy": "O 79%, S 21%"}, {"frequency_cm-1": 318, "symmetry": "Bu (⊥ b)", "relative_intensity": 0, "raman_active": false, "kinetic_energy": "O 68%, Au 17%"}, {"frequency_cm-1": 405, "symmetry": "Bg", "relative_intensity": null, "raman_active": true, "kinetic_energy": "O 99%", "motion": "bends SO₄ groups"}, {"frequency_cm-1": 423, "symmetry": "Au (∥ b)", "relative_intensity": 0, "raman_active": false, "kinetic_energy": "O 99%", "motion": "bends SO₄ groups"}, {"frequency_cm-1": 432, "symmetry": "Bu (⊥ b)", "relative_intensity": 0, "raman_active": false, "kinetic_energy": "O 98%", "motion": "bends SO₄ groups"}, {"frequency_cm-1": 438, "symmetry": "Ag", "relative_intensity": null, "raman_active": true, "kinetic_energy": "O 100%", "motion": "bends SO₄ groups"}, {"frequency_cm-1": 502, "symmetry": "Bg", "relative_intensity": null, "raman_active": true, "kinetic_energy": "O 99%", "motion": "bends SO₄ groups"}, {"frequency_cm-1": 538, "symmetry": "Ag", "relative_intensity": null, "raman_active": true, "kinetic_energy": "O 98%", "motion": "bends SO₄ groups"}, {"frequency_cm-1": 542, "symmetry": "Au (∥ b)", "relative_intensity": 3, "raman_active": false, "kinetic_energy": "O 85%", "motion": "bends SO₄ groups"}, {"frequency_cm-1": 555, "symmetry": "Bu (⊥ b)", "relative_intensity": 0, "raman_active": false, "kinetic_energy": "O 82%, S 15%", "motion": "bends SO₄ groups"}, {"frequency_cm-1": 559, "symmetry": "Bg", "relative_intensity": null, "raman_active": true, "kinetic_energy": "O 72%, S 28%", "motion": "bends SO₄ groups"}, {"frequency_cm-1": 569, "symmetry": "Au (∥ b)", "relative_intensity": 3, "raman_active": false, "kinetic_energy": "O 81%, S 18%", "motion": "bends SO₄ groups"}, {"frequency_cm-1": 575, "symmetry": "Ag", "relative_intensity": null, "raman_active": true, "kinetic_energy": "O 77%, S 23%", "motion": "bends SO₄ groups"}, {"frequency_cm-1": 576, "symmetry": "Bg", "relative_intensity": null, "raman_active": true, "kinetic_energy": "O 72%, S 28%", "motion": "bends SO₄ groups"}, {"frequency_cm-1": 577, "symmetry": "Bu (⊥ b)", "relative_intensity": 4, "raman_active": false, "kinetic_energy": "O 83%", "motion": "bends SO₄ groups"}, {"frequency_cm-1": 587, "symmetry": "Au (∥ b)", "relative_intensity": 2, "raman_active": false, "kinetic_energy": "O 68%, S 31%", "motion": "bends SO₄ groups"}, {"frequency_cm-1": 589, "symmetry": "Bu (⊥ b)", "relative_intensity": 4, "raman_active": false, "kinetic_energy": "O 68%, S 31%", "motion": "bends SO₄ groups"}, {"frequency_cm-1": 590, "symmetry": "Ag", "relative_intensity": null, "raman_active": true, "kinetic_energy": "O 74%, S 26%", "motion": "bends SO₄ groups"}, {"frequency_cm-1": 651, "symmetry": "Bg", "relative_intensity": null, "raman_active": true, "kinetic_energy": "O 81%, S 19%", "motion": "bends SO₄ groups"}, {"frequency_cm-1": 657, "symmetry": "Ag", "relative_intensity": null, "raman_active": true, "kinetic_energy": "O 80%, S 20%", "motion": "bends SO₄ groups"}, {"frequency_cm-1": 686, "symmetry": "Bu (⊥ b)", "relative_intensity": 5, "raman_active": false, "kinetic_energy": "O 79%, S 18%", "motion": "bends SO₄ groups"}, {"frequency_cm-1": 686, "symmetry": "Au (∥ b)", "relative_intensity": 1, "raman_active": false, "kinetic_energy": "O 81%, S 17%", "motion": "bends SO₄ groups"}, {"frequency_cm-1": 889, "symmetry": "Au (∥ b)", "relative_intensity": 69, "raman_active": false, "kinetic_energy": "O 72%, S 28%", "motion": "stretches S–O antisymmetrically"}, {"frequency_cm-1": 900, "symmetry": "Bu (⊥ b)", "relative_intensity": 26, "raman_active": false, "kinetic_energy": "O 73%, S 27%", "motion": "stretches S–O antisymmetrically"}, {"frequency_cm-1": 937, "symmetry": "Bg", "relative_intensity": null, "raman_active": true, "kinetic_energy": "O 80%, S 20%", "motion": "stretches S–O"}, {"frequency_cm-1": 950, "symmetry": "Ag", "relative_intensity": null, "raman_active": true, "kinetic_energy": "O 85%", "motion": "stretches S–O"}, {"frequency_cm-1": 1003, "symmetry": "Au (∥ b)", "relative_intensity": 48, "raman_active": false, "kinetic_energy": "O 81%, S 19%", "motion": "stretches S–O"}, {"frequency_cm-1": 1012, "symmetry": "Bg", "relative_intensity": null, "raman_active": true, "kinetic_energy": "O 72%, S 28%", "motion": "stretches S–O"}, {"frequency_cm-1": 1013, "symmetry": "Bu (⊥ b)", "relative_intensity": 3, "raman_active": false, "kinetic_energy": "O 83%, S 17%", "motion": "stretches S–O"}, {"frequency_cm-1": 1071, "symmetry": "Ag", "relative_intensity": null, "raman_active": true, "kinetic_energy": "O 71%, S 29%", "motion": "stretches S–O antisymmetrically"}, {"frequency_cm-1": 1098, "symmetry": "Au (∥ b)", "relative_intensity": 4, "raman_active": false, "kinetic_energy": "O 67%, S 33%", "motion": "stretches S–O antisymmetrically"}, {"frequency_cm-1": 1114, "symmetry": "Bg", "relative_intensity": null, "raman_active": true, "kinetic_energy": "O 65%, S 35%", "motion": "stretches S–O antisymmetrically"}, {"frequency_cm-1": 1120, "symmetry": "Bu (⊥ b)", "relative_intensity": 100, "raman_active": false, "kinetic_energy": "O 65%, S 35%", "motion": "stretches S–O antisymmetrically"}, {"frequency_cm-1": 1197, "symmetry": "Bg", "relative_intensity": null, "raman_active": true, "kinetic_energy": "O 56%, S 44%", "motion": "stretches S–O antisymmetrically"}, {"frequency_cm-1": 1198, "symmetry": "Ag", "relative_intensity": null, "raman_active": true, "kinetic_energy": "O 56%, S 44%", "motion": "stretches S–O antisymmetrically"}, {"frequency_cm-1": 1211, "symmetry": "Au (∥ b)", "relative_intensity": 38, "raman_active": false, "kinetic_energy": "O 55%, S 45%", "motion": "stretches S–O antisymmetrically"}, {"frequency_cm-1": 1213, "symmetry": "Bu (⊥ b)", "relative_intensity": 56, "raman_active": false, "kinetic_energy": "O 55%, S 45%", "motion": "stretches S–O antisymmetrically"}, {"frequency_cm-1": 1224, "symmetry": "Ag", "relative_intensity": null, "raman_active": true, "kinetic_energy": "O 61%, S 39%", "motion": "stretches S–O antisymmetrically"}]}, "ground_state": {"method": "r²SCAN", "program": "dft", "energy_above_hull_meV_per_atom": 3, "magnetic_order": "ferromagnetic", "kind_of_order_is_decided_in_this_method": false}, "notes_on_the_results": {"notes": ["The Born charges, as means over directions and each element's atoms, are 5.29 for La, 2.11 for Au, 3.97 for S and −1.59 for O. A line's dipole needn't follow from the mean Born charges, since their principal values run from 0.56 to 3.43 for Au, from 2.70 to 4.91 for S and from −3.34 to −0.54 for O.", "The remaining notes are on the crystal's structure and ground state.", "The magnetic order is undecided, since the lowest states are too close to rank with confidence.", "The gap depends on the order: in r²SCAN and on the same k-points, another state, with opposed spins and no net moment, has a gap that is 0.05 eV wider.", "Without a U, the gap in r²SCAN of a compound with moments on an open d shell can be several times too narrow."]}, "run_times": {"this_property": ["r²SCAN finite-difference Γ-point phonons with their ground state (23 atoms, 75 k-points, spin-polarised): 8.6 min on 16 vCPUs (AMD EPYC).", "r²SCAN single point with Berry-phase polarisation, 37 runs (23 atoms, 180 k-points, spin-polarised): 16 to 81 s each on 16 vCPUs (AMD EPYC), summing to 35 min.", "HSE06 single point (23 atoms, 30 k-points, spin-polarised): 50 s on 16 vCPUs (AMD EPYC).", "HSE06 DFPT permittivity and Born charges with their ground state (23 atoms, 30 k-points, further k-points of its own for the field's response, spin-polarised): 9.8 min on 32 vCPUs (AMD EPYC).", "Together these used 17 vCPU-hours."]}}